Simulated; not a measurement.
{"material": "amorphous Al₅₁Y₂₆Hf₁₈Ti₅ oxide", "family": "amorphous high-κ oxides", "design": {"base": "Al", "second": "Y", "second_percent": 26, "third": "Hf", "third_percent": 18, "fourth": "Ti", "fourth_percent": 5, "nitrogen": 0}, "nominal_atomic_percent": {"Al": 19.5, "Hf": 6.88, "O": 61.76, "Ti": 1.91, "Y": 9.94}, "method": "The learned potential PET-MAD-S 1.6 cooled 6 melts of about 102 atoms (starting temperature 3400 to 4000 K) at 76 to 88 K/ps, with its pressure corrected to DFT's, to 45% of their starting temperature, and then to 300 K in a few ps. r²SCAN+rVV10 then relaxed each glass's atoms and volume at 0 K. Springs kept the hot anions from pairing. So fast a quench leaves more disorder than a real glass has, and the composition may really crystallise or unmix. VASP then calculated the cells in r²SCAN+rVV10 at one k-point, without spin. A cell counts as relaxed if no force is over 0.15 eV/Å. A learned potential proposes how the ions follow a strain or a field, and directions in which it slides are pinned. That can leave one cell's modulus a fifth too high. The moduli are Voigt's averages, an upper bound. Neighbours are counted within 1.32 times the cation's usual distance to its three nearest anions, and their means are over the cations. The mean bond length averages each kind of bond's median. The formation energy is from the elements' crystals and molecules, whose runs had their own cutoff and k-meshes, with no correction. The electrons' responses are plain r²SCAN's. The spectrum is of independent electrons on a finer mesh, with the empty bands raised by HSE06's shift. Tauc's line is fitted where α is 30,000 to 200,000 per cm, and no gap is given where it ends well below the cells' lowest transitions. The index is at 633 nm, from ε∞ in a finite field, with that spectrum's dispersion.", "check_against_measurements": {"summary": "Against measurements on dense films and bulk glasses of oxides and oxynitrides, this method's mean error, and its root-mean-square error in a change, were: density 1% low and 5% (45 cases); Young's modulus 18% low and 21% (29 cases); index 1% high and 3% (34 cases); dielectric constant κ 3% low and 37% (76 cases); Tauc gap 13% low and 23% (31 cases, and 1 with no value). Over amorphous materials of all sorts, they were 1% high and 2% for 50 bond lengths, and 1% high and 13% for 53 coordination numbers. No formation energy or thermal conductivity was compared.", "properties": {"density": {"bar": "met", "least_change_taken_as_resolved": "12%"}, "Young's modulus": {"bar": "missed, with an error in a change of 21% (23% among films), against a bar of 11% and 64% for predicting no change", "least_change_taken_as_resolved": "26%"}, "refractive index": {"bar": "missed, with an error in a change of 4.1% among films, against a bar of 3.5% and 19% for predicting no change", "least_change_taken_as_resolved": "7%"}, "dielectric constant κ": {"bar": "missed, with an error in a change of 37% (45% among films), against a bar of 15% and 90% for predicting no change", "least_change_taken_as_resolved": "57%"}, "Tauc gap": {"bar": "missed, with an error in a change of 23%, against a bar of 9% and 39% for predicting no change", "least_change_taken_as_resolved": "26%"}, "mean bond length": {"bar": "missed, with an error in a change of 2.7% among films, against a bar of 2% and 22% for predicting no change", "least_change_taken_as_resolved": "4%"}, "mean coordination number": {"bar": "missed, with an error in a change of 13% (15% among films), against a bar of 10% and 69% for predicting no change", "least_change_taken_as_resolved": "17%"}}}, "density_g_per_cm3": {"mean": 5.261, "standard_error": 0.033, "cells": 6}, "youngs_modulus_gpa": {"mean": 153.917, "standard_error": 3.006, "cells": 6}, "refractive_index": {"mean": 1.904, "standard_error": 0.007, "cells": 4}, "static_dielectric_constant": {"mean": 15.666, "standard_error": 0.663, "cells": 4}, "tauc_gap_ev": {"mean": 4.55, "standard_error": 0.144, "cells": 4}, "mean_coordination": {"mean": 5.568, "standard_error": 0.038, "cells": 6}, "mean_bond_length_angstrom": {"mean": 2.043, "standard_error": 0.003, "cells": 6}, "formation_energy_ev_per_atom": {"mean": -3.519, "standard_error": 0.005, "cells": 6}, "reuss_lower_bound_on_youngs_modulus_gpa": 147.177, "neighbours": {"Al": {"O": {"number": 4.58, "median_distance_angstrom": 1.798}}, "Hf": {"O": {"number": 6.405, "median_distance_angstrom": 2.111}}, "O": {"Al": {"number": 1.442, "median_distance_angstrom": 1.798}, "Hf": {"number": 0.712, "median_distance_angstrom": 2.111}, "Ti": {"number": 0.169, "median_distance_angstrom": 1.937}, "Y": {"number": 1.124, "median_distance_angstrom": 2.33}}, "Ti": {"O": {"number": 5.333, "median_distance_angstrom": 1.937}}, "Y": {"O": {"number": 6.967, "median_distance_angstrom": 2.33}}}, "spectrum": {"note": "Near and below the gap it includes the defect states that so fast a quench leaves.", "photon_energy_ev": [3.6, 4.1, 4.6, 5.1, 5.6, 6.1, 6.6, 7.1, 7.6], "epsilon_2": [0.0, 0.002, 0.02, 0.119, 0.318, 0.539, 0.861, 1.358, 2.111]}, "notes_on_the_results": {"remarks": ["HSE06's highest filled and lowest empty levels at Γ, which may be a defect's, lie 4.20, 4.68, 3.88, 4.71 eV apart in the cells. It puts the six levels on each side of the gap 1.27 eV further apart, on average, than r²SCAN does.", "Tauc's line is fitted to the cells' mean r²SCAN spectrum of independent electrons, raised by that much, where α is 30,000 to 200,000 cm⁻¹. α first reaches 10,000 cm⁻¹ at 5.05 eV and 100,000 cm⁻¹ at 6.35 eV.", "The cells' own indices are 1.913, 1.909, 1.884, 1.910, and those cells' mean density is 5.274 g/cm³."]}, "run_times": ["melt and quench on the learned potential PET-MAD-S 1.6 (with VASP's single points, to correct its pressure), 6 runs (102 atoms): 3,004 to 5,283 s each on 4 vCPUs (AMD EPYC, Intel Xeon).", "r²SCAN+rVV10 relaxation in VASP, 6 runs (102 atoms): 308 to 689 s each on 16 vCPUs (AMD EPYC, Intel Xeon).", "r²SCAN response to a field in VASP, 4 runs (102 atoms): 1,110 to 2,008 s each on 16 vCPUs (AMD EPYC, Intel Xeon).", "r²SCAN+rVV10 force constants in VASP, 4 runs (102 atoms): 494 to 1,177 s each on 16 vCPUs (AMD EPYC, Intel Xeon).", "r²SCAN+rVV10 elastic constants in VASP, 6 runs (102 atoms): 743 to 1,965 s each on 16 vCPUs (AMD EPYC).", "HSE06 levels in VASP, 4 runs (102 atoms): 159 to 418 s each on 16 vCPUs (AMD EPYC).", "r²SCAN optical spectrum in VASP, 4 runs (102 atoms): 395 to 678 s each on 16 vCPUs (AMD EPYC, Intel Xeon)."]}